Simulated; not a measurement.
{"series": "A molecule breaks one of a surface atom's bonds (the etchant: HX; the proton's relay: none; the surface: Si(100)-(2×1), with one H on each dimer atom; the site: 1; the bond: to *Si (a back bond); the atom's end groups: X; the atom's bonds to the solid: 3)", "what_changes": "the halogen X", "about": "These values are gathered from the members' own records, and the series may have further members that aren't given here. A pair of members is compared in the methods that have both. The methods disagree on it if two put it in opposite orders, each by more than any stated margin, and it's otherwise too close to tell if one is within that margin. Signs are counted likewise. A percentage is null where the mean size is within the margin. Agreement between methods doesn't show that they're right.", "quantities": [{"quantity": "the adsorption energy, in eV", "methods_and_checks": [{"for": ["Br"], "about": "Plane-wave PAW DFT on slabs in VASP 6.6.1, with no zero-point terms. A learned potential proposed the structures, r²SCAN+rVV10 converged them, and any other method is a single point on those. Where 17 saddles from the same search were set against experiments, mostly for small molecules on silicon and metals, r²SCAN+rVV10's energy from the gas was off by 0.38 eV on average (70% of their mean size), and too low in 16. Against seven measured activation energies of eliminations from silanes, halodisilanes and germanes in the gas, r²SCAN+rVV10 with zero-point terms was off by 0.18 eV on average (8%), and missed our mark on the changes between like reactions (0.28 eV off, or about 100% of their mean size). On those molecules ωB97M-V (7%) and CCSD(T) (5%) met our marks. The highest step of one atom's removal didn't predict the measured activation energies of eight whole etches of Si and SiO₂, and missed our mark. Three of those, all by halogens or their atoms, had a stage for which no path to a stable product was found, and the other five were off by 0.8 eV on average (about 80%). These checks, and any counts of repeated searches, are from calculations in our DFT code, another code. The quickest 26 of 28 steps that were searched afresh in both codes had the same sort of outcome, though in one a search found only a part of the path. Their r²SCAN+rVV10 barriers and other energies differed by a mean 0.018 eV (under 2%), and by at most 0.05 eV but for two reaction energies (0.13 and 0.28 eV), whose searches probably found different products. The other 2 weren't compared. RPBE has no dispersion term, so can put a state that dispersion binds, as it does a large adsorbed molecule, far too high. The methods' agreement is therefore also counted without it."}, {"for": ["I"], "about": "Plane-wave PAW DFT on slabs in VASP 6.6.1, with no zero-point terms. A learned potential proposed the structures, r²SCAN+rVV10 converged them, and any other method is a single point on those. Where 17 saddles from the same search were set against experiments, mostly for small molecules on silicon and metals, r²SCAN+rVV10's energy from the gas was off by 0.38 eV on average (70% of their mean size), and too low in 16. Against seven measured activation energies of eliminations from silanes, halodisilanes and germanes in the gas, r²SCAN+rVV10 with zero-point terms was off by 0.18 eV on average (8%), and missed our mark on the changes between like reactions (0.28 eV off, or about 100% of their mean size). On those molecules ωB97M-V (7%) and CCSD(T) (5%) met our marks. The highest step of one atom's removal didn't predict the measured activation energies of eight whole etches of Si and SiO₂, and missed our mark. Three of those, all by halogens or their atoms, had a stage for which no path to a stable product was found, and the other five were off by 0.8 eV on average (about 80%). These checks, and any counts of repeated searches, are from calculations in our DFT code, another code. The quickest 26 of 28 steps that were searched afresh in both codes had the same sort of outcome, though in one a search found only a part of the path. Their r²SCAN+rVV10 barriers and other energies differed by a mean 0.018 eV (under 2%), and by at most 0.05 eV but for two reaction energies (0.13 and 0.28 eV), whose searches probably found different products. The other 2 weren't compared. RPBE has no dispersion term, so can put a state that dispersion binds, as it does a large adsorbed molecule, far too high. The methods' agreement is therefore also counted without it. A value “on a cluster” is a hybrid's on the slab, corrected to the named method on a cluster that is cut from it, and so isn't independent of that hybrid's."}], "members": [{"member": "Br", "note": "Its own record lists a doubt.", "r²SCAN+rVV10": -0.18, "HSE06-D3(BJ)": -0.25, "rev-vdW-DF2": -0.2, "RPBE": 0.02}, {"member": "I", "note": "Its own record lists a doubt.", "r²SCAN+rVV10": -0.18, "HSE06-D3(BJ)": -0.28, "rev-vdW-DF2": -0.21, "RPBE": 0.03, "ωB97M-V on a cluster": -0.21}], "agreement": {"margin": 0.03, "all methods but RPBE and ωB97M-V on a cluster": {"on_each_member's_sign": {"agree": 2, "disagree": 0}, "on_each_pair's_order": {"agree": 0, "disagree": 0, "too_close_to_tell": 1}}, "all methods": {"on_each_member's_sign": {"agree": 0, "disagree": 0, "too_close_to_tell": 2}, "on_each_pair's_order": {"agree": 0, "disagree": 0, "too_close_to_tell": 1}}, "HSE06-D3(BJ) against r²SCAN+rVV10": {"on_each_member's_sign": {"agree": 2, "disagree": 0}, "on_each_pair's_order": {"agree": 0, "disagree": 0, "too_close_to_tell": 1}, "mean_difference": -0.085, "mean_absolute_difference_as_percent_of_the_mean_size": 47.2, "mean_absolute_difference_in_changes_between_members_as_percent_of_their_mean_size": null}, "rev-vdW-DF2 against r²SCAN+rVV10": {"on_each_member's_sign": {"agree": 2, "disagree": 0}, "on_each_pair's_order": {"agree": 0, "disagree": 0, "too_close_to_tell": 1}, "mean_difference": -0.025, "mean_absolute_difference_as_percent_of_the_mean_size": 13.9, "mean_absolute_difference_in_changes_between_members_as_percent_of_their_mean_size": null}, "RPBE against r²SCAN+rVV10": {"on_each_member's_sign": {"agree": 0, "disagree": 0, "too_close_to_tell": 2}, "on_each_pair's_order": {"agree": 0, "disagree": 0, "too_close_to_tell": 1}, "mean_difference": 0.205, "mean_absolute_difference_as_percent_of_the_mean_size": 113.9, "mean_absolute_difference_in_changes_between_members_as_percent_of_their_mean_size": null}}}, {"quantity": "the reaction energy, in eV", "methods_and_checks": [{"for": ["Br"], "about": "Plane-wave PAW DFT on slabs in VASP 6.6.1, with no zero-point terms. A learned potential proposed the structures, r²SCAN+rVV10 converged them, and any other method is a single point on those. Where 17 saddles from the same search were set against experiments, mostly for small molecules on silicon and metals, r²SCAN+rVV10's energy from the gas was off by 0.38 eV on average (70% of their mean size), and too low in 16. Against seven measured activation energies of eliminations from silanes, halodisilanes and germanes in the gas, r²SCAN+rVV10 with zero-point terms was off by 0.18 eV on average (8%), and missed our mark on the changes between like reactions (0.28 eV off, or about 100% of their mean size). On those molecules ωB97M-V (7%) and CCSD(T) (5%) met our marks. The highest step of one atom's removal didn't predict the measured activation energies of eight whole etches of Si and SiO₂, and missed our mark. Three of those, all by halogens or their atoms, had a stage for which no path to a stable product was found, and the other five were off by 0.8 eV on average (about 80%). These checks, and any counts of repeated searches, are from calculations in our DFT code, another code. The quickest 26 of 28 steps that were searched afresh in both codes had the same sort of outcome, though in one a search found only a part of the path. Their r²SCAN+rVV10 barriers and other energies differed by a mean 0.018 eV (under 2%), and by at most 0.05 eV but for two reaction energies (0.13 and 0.28 eV), whose searches probably found different products. The other 2 weren't compared. RPBE has no dispersion term, so can put a state that dispersion binds, as it does a large adsorbed molecule, far too high. The methods' agreement is therefore also counted without it."}, {"for": ["I"], "about": "Plane-wave PAW DFT on slabs in VASP 6.6.1, with no zero-point terms. A learned potential proposed the structures, r²SCAN+rVV10 converged them, and any other method is a single point on those. Where 17 saddles from the same search were set against experiments, mostly for small molecules on silicon and metals, r²SCAN+rVV10's energy from the gas was off by 0.38 eV on average (70% of their mean size), and too low in 16. Against seven measured activation energies of eliminations from silanes, halodisilanes and germanes in the gas, r²SCAN+rVV10 with zero-point terms was off by 0.18 eV on average (8%), and missed our mark on the changes between like reactions (0.28 eV off, or about 100% of their mean size). On those molecules ωB97M-V (7%) and CCSD(T) (5%) met our marks. The highest step of one atom's removal didn't predict the measured activation energies of eight whole etches of Si and SiO₂, and missed our mark. Three of those, all by halogens or their atoms, had a stage for which no path to a stable product was found, and the other five were off by 0.8 eV on average (about 80%). These checks, and any counts of repeated searches, are from calculations in our DFT code, another code. The quickest 26 of 28 steps that were searched afresh in both codes had the same sort of outcome, though in one a search found only a part of the path. Their r²SCAN+rVV10 barriers and other energies differed by a mean 0.018 eV (under 2%), and by at most 0.05 eV but for two reaction energies (0.13 and 0.28 eV), whose searches probably found different products. The other 2 weren't compared. RPBE has no dispersion term, so can put a state that dispersion binds, as it does a large adsorbed molecule, far too high. The methods' agreement is therefore also counted without it. A value “on a cluster” is a hybrid's on the slab, corrected to the named method on a cluster that is cut from it, and so isn't independent of that hybrid's."}], "members": [{"member": "Br", "note": "Its own record lists a doubt.", "r²SCAN+rVV10": -0.06, "HSE06-D3(BJ)": -0.07, "rev-vdW-DF2": -0.08, "RPBE": 0.51}, {"member": "I", "note": "Its own record lists a doubt.", "r²SCAN+rVV10": 0.12, "HSE06-D3(BJ)": 0.0, "rev-vdW-DF2": 0.05, "RPBE": 0.73, "ωB97M-V on a cluster": 0.0}], "agreement": {"margin": 0.03, "all methods but RPBE and ωB97M-V on a cluster": {"on_each_member's_sign": {"agree": 1, "disagree": 0, "too_close_to_tell": 1}, "on_each_pair's_order": {"agree": 1, "disagree": 0}}, "all methods": {"on_each_member's_sign": {"agree": 0, "disagree": 1, "too_close_to_tell": 1}, "on_each_pair's_order": {"agree": 1, "disagree": 0}}, "HSE06-D3(BJ) against r²SCAN+rVV10": {"on_each_member's_sign": {"agree": 1, "disagree": 0, "too_close_to_tell": 1}, "on_each_pair's_order": {"agree": 1, "disagree": 0}, "mean_difference": -0.065, "mean_absolute_difference_as_percent_of_the_mean_size": 72.2, "mean_absolute_difference_in_changes_between_members_as_percent_of_their_mean_size": 61.1}, "rev-vdW-DF2 against r²SCAN+rVV10": {"on_each_member's_sign": {"agree": 2, "disagree": 0}, "on_each_pair's_order": {"agree": 1, "disagree": 0}, "mean_difference": -0.045, "mean_absolute_difference_as_percent_of_the_mean_size": 50.0, "mean_absolute_difference_in_changes_between_members_as_percent_of_their_mean_size": 27.8}, "RPBE against r²SCAN+rVV10": {"on_each_member's_sign": {"agree": 1, "disagree": 1}, "on_each_pair's_order": {"agree": 1, "disagree": 0}, "mean_difference": 0.59, "mean_absolute_difference_as_percent_of_the_mean_size": 655.6, "mean_absolute_difference_in_changes_between_members_as_percent_of_their_mean_size": 22.2}}}]}